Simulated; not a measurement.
{"formula": "Ag2MgSnSe4", "space_group": "I-42m", "property": "lattice thermal conductivity", "of": {"temperature_K": 300}, "method": {"name": "the phonons' Boltzmann equation with three-phonon, four-phonon and isotope scattering, and wave-like tunnelling between branches, on forces from r²SCAN+rVV10", "program": "The DFT code, phono3py 4.13 and FourPhonon 1.3, with our own scripts for the force constants", "known_error": "In our tests near 300 K, some in PBEsol, crystals that were too anharmonic for this method or had imaginary modes came out at 0.3 to 4 times the measured value."}, "notes": ["The crystal is taken as perfectly ordered, and any mixing of its elements on one kind of site, as in a solid solution, would usually lower the conductivity, and greatly if their masses differ widely.", "Wavevectors q are in the reciprocal axes of the conventional cell.", "The values leave out spin–orbit coupling.", "The remaining notes are on the crystal's structure and ground state.", "r²SCAN+rVV10 puts Cu's and Ag's filled d levels too high, so such a compound's gap is typically 0.6 to 1.1 eV too narrow, and can close."], "caution": "Some of these results are doubtful; see the notes after them.", "structure": {"cell": {"a": 5.906, "c": 12.373}, "sites": [["Ag", "4d", 0, 0.5, 0.25], ["Mg", "2a", 0, 0, 0], ["Sn", "2b", 0, 0, 0.5], ["Se", "8i", 0.2475, 0.2475, 0.3788]], "relaxed_in": "r²SCAN+rVV10", "starting_structure": "a calculated one, made by putting other elements into a structure from the Materials Project or the Crystallography Open Database and relaxing it with the learned potential PET-OMat"}, "values": {"conductivity_W_per_m_K": null}, "ground_state": {"method": "r²SCAN+rVV10", "program": "dft", "energy_above_hull_meV_per_atom": 32, "magnetic_order": "none"}, "notes_on_the_results": {"notes": ["The conductivity isn't settled, since at 300 K the calculated widths of its phonons are on average 9.7% of their frequencies, and we trust this perturbation theory only up to 8%. The fitted force constants give no imaginary phonon.", "The solution itself came to 0.57 W/(m K), as a mean over directions. That and the figures below may be far off, and count as no values. In our tests, crystals that were too anharmonic mostly came out at 0.4 to 0.9 times their measured conductivities, but CuI at 4 times. The force constants were fitted to the forces in 140 randomly displaced supercells, with Born charges found by perturbation theory with r²SCAN.", "By direction, the solution came to 0.65 W/(m K) in the plane of a and b, and 0.43 along c.", "The heat capacity is 1.46 MJ/(m³ K). In displacements as large as classical thermal motion's, the cubic forces are 24% of the harmonic ones. The strongest bonds set that figure, which says little of a loosely held atom. Over all the modes, most of which carry little heat, the phonons' widths are on average 9.7% of their frequencies. Four-phonon collisions make 37% of the scattering of those that carry the heat.", "Half of the heat is carried by phonons below 34 cm⁻¹, and nine tenths below 86, in a spectrum that reaches 296 and whose widest gap runs from 190 to 222. Half is carried by free paths of over 4.1 nm, in modes that hold 1.8% of the heat capacity. Half is carried by phonons that are faster than 1.5 km/s, and half by those that live longer than 2.7 ps. These medians follow whichever modes still carry the heat, so more scattering can raise them.", "By frequency, in steps of 20 cm⁻¹ from zero, the shares of the heat are 35, 19, 17, 17, 5, 1 and 1%, with 4% above 140. By branch, counted from the lowest at each wavevector, the first 6 carry 10, 24, 16, 3, 4 and 3%, and the other 18 together 40%.", "These are the 8 modes with the largest shares of the heat on this mesh of 1,210 wavevectors, each with its number of equivalent wavevectors, its frequency, speed and lifetime, and their joint share: branch 2 at q = (1/11, 0, 0), ×4, 9 cm⁻¹, 1.8 km/s, 72 ps, 6.5%; branch 3 at q = (1/11, 0, 0), ×4, 17 cm⁻¹, 3.1 km/s, 16 ps, 4.2%; branch 3 at q = (0, 0, 1/5), ×2, 19 cm⁻¹, 3.5 km/s, 16 ps, 3.0%; branch 2 at q = (1/11, 1/11, 0), ×4, 15 cm⁻¹, 1.9 km/s, 30 ps, 2.8%; branch 2 at q = (1/11, 0, 1/5), ×8, 14 cm⁻¹, 1.5 km/s, 21 ps, 2.2%; branch 1 at q = (1/11, 0, 1/5), ×8, 9 cm⁻¹, 1.1 km/s, 34 ps, 2.0%; branch 3 at q = (1/11, 0, 1/5), ×8, 26 cm⁻¹, 2.8 km/s, 4.7 ps, 1.8%; branch 2 at q = (2/11, 1/11, 1/5), ×16, 18 cm⁻¹, 1.6 km/s, 8.8 ps, 1.7%. The modes nearest Γ also stand for the longer waves that the mesh misses, so their shares, and those of the lowest frequencies, depend on the mesh. The four-phonon rates are sampled at random, so the lifetime and share of a mode that is scattered mostly that way can be far off.", "It would be 50% higher without four-phonon scattering, 1% higher with one isotope of each element, and the same by relaxation times, which treat every collision as resisting the flow. Tunnelling between modes gives 28% of it, or 0.16 W/(m K), which is left out of the shares of the heat above. Our own correction for the longest sound waves, which phono3py's mesh samples poorly, gives 8% of the conductivity. In grains of 100 nm, whose walls scatter every phonon, it is 0.51 W/(m K), or 89% as much. Of the heat in those grains, tunnelling aside, half is carried below 43 cm⁻¹ and nine tenths below 91, and the lowest three branches carry 43%. With the bulk crystal's tunnelling, the conductivity within such a grain is 0.57 W/(m K) along a, 0.57 along b and 0.38 along c. Tunnelling isn't calculated again for the mean values without four-phonon scattering, with one isotope of each element and in grains, but is held at 0.16 W/(m K).", "By the fitted force constants, the lowest optical mode at Γ is 31 cm⁻¹, moving the atoms mostly perpendicular to c, with 39% of its kinetic energy on Ag, 38% on Se and 16% on Sn; and the lowest mode of the waves that double the cell, at the zone-boundary point q = (0, 0, 1), is 11 cm⁻¹, with 70% of its kinetic energy on Ag and 30% on Se. Under 40 cm⁻¹ the fit can be off by tens of cm⁻¹, and can hide a weak instability.", "At 300 K its phonons are strongly damped. Heat then also shifts their frequencies, which is left out, and can change the value by a third or more.", "In its harmonic spectrum, by frozen waves, a mode at Γ or on the zone's boundary is too soft, beside the calculation's noise, to be sure of its frequency or that it's real.", "The remaining notes are on the crystal's structure and ground state.", "Another structure of this formula, one from Alexandria in space group I-4, lies 13 meV per atom below the crystal."]}, "run_times": {"this_property": ["Drawing of randomly displaced supercells: 1 s on 4 vCPUs (AMD EPYC).", "r²SCAN+rVV10 single point, 144 runs: from 19 s (24 atoms, 40 k-points) to 93 s (40 atoms, 60 k-points) on 16 vCPUs (AMD EPYC), summing to 90 min.", "r²SCAN DFPT permittivity and Born charges with their ground state (8 atoms, 200 k-points, further k-points of its own for the field's response): 39 s on 16 vCPUs (AMD EPYC).", "phono3py and FourPhonon, phonon Boltzmann transport with three-phonon scattering and randomly sampled four-phonon processes, after a fit of force constants to given forces (8 atoms, 1,210 three-phonon q-points): 2.3 min on 16 vCPUs (Intel Xeon).", "Together these used 25 vCPU-hours."]}}